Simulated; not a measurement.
{"formula": "Cu2TiTe3", "space_group": "C2/m", "property": "vacancy", "of": {"defect": "Cu vacancy", "site": ["Cu", "4i", 0.2852, 0, 0.575], "charge": 0}, "method": {"name": "r²SCAN supercell, relaxed in a fixed cell", "program": "dft", "known_error": "In 25 pure metals the vacancy's energy was 0.3 eV from the measured one on average and up to 1.1 eV off; no alloy or metallic compound was checked, and of magnetic compounds only two oxides, whose O vacancies were 0.3 and 0.9 eV too high."}, "notes": ["It is in a supercell of 48 atoms that repeats every 10.8 Å.", "In the compound the chemical potential of Cu is at most its element's, and wherever it is lower, the vacancy costs less by as much.", "An element's sites are numbered in the order in which the structure lists them.", "The values leave out spin–orbit coupling.", "The remaining notes are on the crystal's structure and ground state.", "r²SCAN puts Cu's and Ag's filled d levels too high, so such a compound's gap is typically 0.6 to 1.1 eV too narrow, and can close."], "values": {"formation_energy_with_its_atom_put_in_its_element_eV": 0.24, "the_same_with_no_atom_moved_eV": 0.32, "element_as": "fcc Cu (space group Fm-3m)", "change_of_net_moment_muB": 0.0}, "structure": {"cell": {"a": 19.987, "b": 4.003, "c": 7.179, "beta": 97.69}, "sites": [["Cu", "4i", 0.0456, 0, 0.1521], ["Cu", "4i", 0.2852, 0, 0.575], ["Ti", "4i", 0.3537, 0, 0.9393], ["Te", "4i", 0.0859, 0, 0.8317], ["Te", "4i", 0.2481, 0, 0.2117], ["Te", "4i", 0.4158, 0, 0.6369]], "relaxed_in": "r²SCAN", "starting_structure": "a measured one from the Crystallography Open Database"}, "ground_state": {"method": "r²SCAN", "program": "dft", "energy_above_hull_meV_per_atom": 0, "magnetic_order": "none"}, "notes_on_the_results": {"notes": ["Of the sites that DFT relaxed, the cheapest is Cu2.", "Relaxing moves the nearest atoms: 4 Te by 0.05 Å inwards on average; 2 Cu by 0.01 Å inwards; 1 Ti by 0.02 Å inwards.", "A learned potential (PET-OMat) gave DFT its first guesses, and found no other low minimum by pushing the atoms around this vacancy. Also relaxed: Cu1, 0.47 eV higher (its largest move is Te's 0.15 Å). That comparison is only on the relaxation's coarser k-points.", "The remaining notes are on the crystal's structure and ground state.", "Spin–orbit coupling takes the ground state's density of states at the Fermi level from 0.03 to 0.06 per eV per atom."]}, "run_times": {"this_property": ["The learned potential PET-OMat, relaxations of a supercell with a vacancy (47 atoms, 2 defect positions): 38 s on 16 vCPUs (AMD EPYC).", "r²SCAN relaxation in a fixed cell, 3 runs (18 k-points): from 59 s (47 atoms, 4 steps) to 95 s (47 atoms, 5 steps) on 16 vCPUs (AMD EPYC), summing to 3.9 min.", "r²SCAN single point, 8 runs: from 44 s (12 atoms, 600 k-points) to 4.2 min (47 atoms, 150 k-points) on 16 vCPUs (AMD EPYC), summing to 14 min.", "r²SCAN single point (12 atoms, 72 k-points): 20 s on 4 vCPUs (AMD EPYC).", "Together these used 4.9 vCPU-hours.", "Its runs, timed or not, include those on the perfect crystal, but not any shared ones behind its element's energy."]}}